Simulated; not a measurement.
{"formula": "Cs3Sn2Br9", "space_group": "P-3m1", "property": "relaxed structure and formation energy", "method": {"name": "r²SCAN+rVV10", "program": "dft"}, "notes": ["A learned potential took the relaxation's first steps, and DFT finished it. No distortion of lower symmetry was looked for, except any that an order of spins or orbitals brings, so the crystal may be unstable against one.", "The values with spin–orbit coupling rest on a further run, with no atom moved. All the others leave it out.", "The hull is built from a list of measured and predicted phases of these elements, in the same method. Most of those were relaxed by a learned potential and then loosely by DFT, which in a few left the potential's cell as it was.", "A label such as Cs1 counts that element's sites, in the structure's order.", "The formation energy is relative to bcc Cs, grey Sn and solid Br₂.", "Our list of phases has no other structure of this formula, so none was compared."], "caution": "Some of these results are doubtful; see the notes after them.", "structure": {"cell": {"a": 7.744, "c": 9.526}, "sites": [["Cs", "1a", 0, 0, 0], ["Cs", "2d", "1/3", "2/3", 0.3388], ["Sn", "2d", "1/3", "2/3", 0.8157], ["Br", "3e", 0.5, 0, 0], ["Br", "6i", 0.1677, 0.8323, 0.6659]], "relaxed_in": "r²SCAN+rVV10", "before_relaxation": {"source": "a calculated one from the Alexandria database", "space_group": "P-3m1", "cell": {"a": 8.016, "c": 9.87}, "sites": [["Cs", "1a", 0, 0, 0], ["Cs", "2d", "1/3", "2/3", 0.3431], ["Sn", "2d", "1/3", "2/3", 0.8224], ["Br", "3e", 0.5, 0, 0], ["Br", "6i", 0.1722, 0.8278, 0.6734]]}}, "values": {"formation_energy_eV_per_atom": -1.41, "energy_above_hull_meV_per_atom": 12, "cohesive_energy_eV_per_atom": 3.02, "band_gap_eV": 0.0, "states_at_fermi_level_per_eV_per_atom": 0.02, "unenhanced_sommerfeld_coefficient_mJ_per_K2_per_mol_of_atoms": 0.06, "density_g_per_cm3": 4.55, "volume_Å3_per_atom": 35.34, "magnetic_order": "none", "formation_energy_with_spin_orbit_eV_per_atom": -1.406, "band_gap_with_spin_orbit_eV": 0.0, "states_at_fermi_level_with_spin_orbit_per_eV_per_atom": 0.02, "dimensions_of_bonding": 3, "is_polar": false, "nearest_neighbours_Å": {"Sn–Br": 2.64, "Cs–Br": 3.83}, "neighbours": {"Cs1": "12 Br (6 at 3.87 and 6 at 3.90 Å) [CsBr₁₂ cuboctahedron]", "Cs2": "12 Br (3 at 3.83, 6 at 3.87 and 3 at 3.93 Å) [CsBr₁₂ cuboctahedron]", "Sn": "6 Br (3 at 2.64 and 3 at 2.84 Å) [SnBr₆ octahedron, angles 86 to 94°]", "Br1": "2 Sn at 2.84 Å (180° apart) and 4 Cs (2 at 3.87 and 2 at 3.93 Å)", "Br2": "1 Sn at 2.64 Å and 4 Cs (1 at 3.83, 2 at 3.87 and 1 at 3.90 Å)"}, "lowest_mixture_of_other_formulas": [{"formula": "Cs2SnBr6", "space_group": "Fm-3m", "share_of_atoms": 0.643, "formation_energy_eV_per_atom": -1.459, "structure_is_from": "the Materials Project"}, {"formula": "CsSn2Br5", "space_group": "I4/mcm", "share_of_atoms": 0.245, "formation_energy_eV_per_atom": -1.18, "structure_is_from": "the Materials Project"}, {"formula": "Cs4SnBr6", "space_group": "R-3c", "share_of_atoms": 0.112, "formation_energy_eV_per_atom": -1.741, "structure_is_by_analogy": true}], "energy_above_that_mixture_meV_per_atom": 12}, "notes_on_the_results": {"notes": ["The states at the Fermi level are averaged over about 0.1 eV. Its bands overlap so little that this average may be what gives it most of them, so they and the Sommerfeld coefficient are only rough.", "Through its 6 Br, Sn shares corners with 3 Sn (Sn–Br–Sn 180°). That count leaves out Cs.", "The relaxed crystal is itself among the listed phases, one from Alexandria.", "No moments survive from a start with parallel spins.", "It has no gap, as the valence and conduction bands overlap, by at least 0.07 eV.", "With spin–orbit coupling it has no gap, as the valence and conduction bands overlap by at least 0.05 eV. Without it there is none, as they overlap by at least 0.07 eV. The two overlaps come from different k-points, so a change in them needn't all be the coupling's.", "Its bands, in r²SCAN+rVV10, touch or overlap only slightly, and that functional can close a real gap."], "on_the_method": {"known_error": "On compounds with a large volume per atom in our tests, it missed measured formation enthalpies by 0.06 eV per atom and volumes by 1.7% on average. Its competing phases and elements may have used any of our builds. Put on one zero, their energies agreed within 0.13 meV per atom in nine of ten, but about one magnetic run in fifty ended in another state."}}, "run_times": {"relaxation_and_ground_state": ["The learned potential PET-MAD, first guess at the structure, which DFT may not use (14 atoms): 11 s on 4 vCPUs (AMD EPYC).", "r²SCAN+rVV10 single point, 3 runs (14 atoms): from 8 s (36 k-points, light settings) to 39 s (18 k-points, spin-polarised) on 4 vCPUs (Intel Xeon), summing to 70 s.", "r²SCAN+rVV10 relaxation, 2 runs (14 atoms, 100 k-points): 9 s (2 steps) and 17 s (7 steps) on 16 vCPUs (Intel Xeon).", "r²SCAN+rVV10 single point with band energies, 3 runs (14 atoms, 4×4×4 k-mesh): from 5 s (bands at 16 k-points) to 31 s (bands at 199 k-points) on 16 vCPUs, summing to 42 s.", "r²SCAN+rVV10 single point with density of states (14 atoms, 36 k-points, 288-point k-mesh for the density of states): 22 s on 16 vCPUs (Intel Xeon).", "r²SCAN+rVV10+SOC single point with density of states (14 atoms, 36 k-points, 288-point k-mesh for the density of states): 70 s on 16 vCPUs (AMD EPYC).", "r²SCAN+rVV10+SOC single point with band energies (14 atoms, 36 k-points, bands at 9 k-points): 7 s on 16 vCPUs (AMD EPYC).", "Together these used 50 vCPU-minutes."]}}